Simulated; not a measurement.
{"formula": "NdVO4", "space_group": "I4_1/amd", "property": "phonon spectrum", "method": {"name": "harmonic phonons by finite displacements in r²SCAN", "program": "Our DFT code for the forces and phonopy 4.13 for the dynamical matrices, with our own scripts for the force constants, their interpolation and the sums", "known_error": "In our tests of r²SCAN on insulators without moments, the highest optical frequency at Γ, without any longitudinal shift, was typically 1.3% from the measured one (91 crystals) and the entropy at 298 K 1.2% (62), with nine in ten within about 6 and 4%, but one soft polar mode was 30% too low. Those tests had phonopy's usual interpolation, and not this one, which hasn't been tested against measurement. It's least sure for the softest sound waves, which it can make too stiff or too soft, and so for the displacements, above all in layers, chains or molecules."}, "notes": ["The force constants are from frozen waves at 4 distinct wavevectors, on a superlattice that is at least 12 Å across.", "The LO–TO splitting is from Born charges and ε∞ found by perturbation theory in our DFT code with r²SCAN.", "The optical frequencies at Γ are without the shift of the longitudinal modes.", "The sums over the modes are given whether or not the crystal survives to each temperature, and leave out anharmonicity and thermal expansion.", "The sums also lack the part of the 4f electrons that are held in the core.", "An instability between the calculated wavevectors could be missed, as could a weak one to a uniform strain.", "The Debye temperature is that of a Debye spectrum with the same mean frequency, and can lie far from the usual one, which rests on the sound waves.", "Wavevectors q are in the reciprocal axes of the conventional cell.", "Our tests of these vibrations against measurement had no crystal with a partly filled 4f shell in the core.", "The remaining notes are on the crystal's structure and ground state.", "Nd is calculated as trivalent, with its 4f electrons held in the core, so their moment and levels are left out. Its PAW file is pslibrary's, regenerated with an added f projector that was set by agreement with VASP.", "The gap in r²SCAN is usually too narrow, but the 4f levels that are left out, above all Pr's and Tb's, can really lie inside a wide gap, and make the real one narrower still."], "values": {"has_imaginary_modes": false, "highest_frequency_cm-1": 955, "optical_frequencies_at_gamma_cm-1": [85, 117, 117, 129, 157, 157, 163, 169, 169, 227, 244, 244, 246, 267, 268, 268, 307, 307, 337, 381, 381, 388, 450, 455, 478, 787, 787, 812, 817, 826, 826, 886, 898], "highest_longitudinal_frequency_at_gamma_cm-1": 955, "frequencies_at_zone_boundary_cm-1": {"q = (0, 0, 1)": [39, 39, 101, 101, 134, 134, 155, 155, 163, 163, 170, 170, 236, 236, 256, 256, 264, 264, 289, 289, 304, 304, 366, 366, 415, 415, 480, 480, 780, 780, 839, 839, 882, 882, 890, 890], "q = (1/2, 0, 1/2)": [65, 98, 114, 114, 120, 132, 139, 155, 176, 179, 183, 184, 226, 245, 251, 260, 271, 283, 286, 306, 327, 332, 344, 356, 401, 409, 455, 504, 790, 797, 798, 820, 840, 885, 890, 944], "q = (1/2, 1/2, 0)": [82, 82, 117, 117, 138, 138, 144, 144, 156, 156, 178, 178, 228, 228, 258, 258, 259, 259, 300, 300, 338, 338, 341, 341, 430, 430, 464, 464, 804, 804, 820, 820, 878, 878, 900, 900]}, "dispersion_cm-1": {"(ζ, 0, 0)": {"ζ = 0": [0, 0, 0, 85, 117, 117, 129, 157, 157, 163, 169, 209, 227, 244, 244, 246, 267, 268, 293, 307, 307, 337, 381, 381, 388, 450, 455, 478, 787, 812, 817, 826, 826, 886, 898, 923], "ζ = 1/2*": [32, 65, 107, 121, 128, 131, 134, 145, 158, 165, 167, 193, 229, 237, 247, 254, 262, 269, 282, 307, 316, 338, 339, 375, 408, 439, 460, 480, 786, 807, 819, 833, 854, 886, 891, 912], "ζ = 1": [39, 39, 101, 101, 134, 134, 155, 155, 163, 163, 170, 170, 236, 236, 256, 256, 264, 264, 289, 289, 304, 304, 366, 366, 415, 415, 480, 480, 780, 780, 839, 839, 882, 882, 890, 890]}, "(ζ, ζ, 0)": {"ζ = 0": [0, 0, 0, 85, 117, 117, 129, 157, 157, 163, 169, 209, 227, 244, 244, 246, 267, 268, 293, 307, 307, 337, 381, 381, 388, 450, 455, 478, 787, 812, 817, 826, 826, 886, 898, 923], "ζ = 1/4*": [47, 65, 82, 104, 115, 123, 136, 154, 159, 160, 172, 202, 228, 235, 248, 248, 269, 273, 285, 315, 316, 325, 365, 368, 402, 449, 454, 473, 793, 811, 816, 825, 845, 888, 892, 918], "ζ = 1/2": [82, 82, 117, 117, 138, 138, 144, 144, 156, 156, 178, 178, 228, 228, 258, 258, 259, 259, 300, 300, 338, 338, 341, 341, 430, 430, 464, 464, 804, 804, 820, 820, 878, 878, 900, 900]}, "(0, 0, ζ)": {"ζ = 0": [0, 0, 0, 85, 117, 117, 129, 157, 157, 163, 169, 169, 244, 244, 246, 267, 268, 268, 307, 307, 328, 337, 381, 381, 388, 455, 458, 478, 787, 787, 817, 826, 826, 886, 898, 955], "ζ = 1/2*": [70, 70, 93, 93, 106, 136, 136, 157, 173, 182, 187, 187, 220, 252, 252, 261, 275, 287, 287, 315, 321, 321, 345, 345, 394, 411, 457, 515, 796, 796, 797, 823, 823, 892, 892, 949], "ζ = 1": [39, 39, 101, 101, 134, 134, 155, 155, 163, 163, 170, 170, 236, 236, 256, 256, 264, 264, 289, 289, 304, 304, 366, 366, 415, 415, 480, 480, 780, 780, 839, 839, 882, 882, 890, 890]}}, "density_of_states": {"bin_width_cm-1": 50, "percent_of_modes": [1, 5, 15, 13, 6, 14, 9, 5, 5, 5, 1, 0, 0, 0, 0, 5, 8, 7, 3, 0]}, "mean_frequency_cm-1": 379, "mean_frequency_by_element_cm-1": {"Nd": 143, "V": 430, "O": 425}, "debye_temperature_of_the_mean_frequency_K": 727, "widest_gap_cm-1": 264, "branch_groups": [{"branches": 12, "range_cm-1": [0, 209], "kinetic_energy_percent": {"Nd": 44, "O": 41, "V": 15}}, {"branches": 12, "range_cm-1": [220, 381], "kinetic_energy_percent": {"O": 80, "V": 15}}, {"branches": 4, "range_cm-1": [388, 516], "kinetic_energy_percent": {"O": 87, "V": 12}}, {"branches": 8, "range_cm-1": [780, 955], "kinetic_energy_percent": {"O": 76, "V": 24}}], "zero_point_energy_meV_per_atom": 70.5, "vibrational_free_energy_meV_per_atom": {"50 K": 70, "100 K": 69, "200 K": 59, "298 K": 41, "600 K": -47, "1000 K": -219}, "vibrational_entropy_J_per_K_mol_atoms": {"50 K": 1.3, "100 K": 5.3, "200 K": 13.7, "298 K": 20.4, "600 K": 35.0, "1000 K": 47.0}, "isochoric_heat_capacity_J_per_K_mol_atoms": {"50 K": 3.2, "100 K": 8.7, "200 K": 15.3, "298 K": 18.6, "600 K": 22.7, "1000 K": 24.1}, "isochoric_specific_heat_at_298_K_J_per_g_K": 0.431, "mean_on_site_force_constant_N_per_m": {"Nd": 213, "V": 812, "O": 237}, "rms_displacement_along_one_axis_at_298_K_Å": {"Nd": 0.07, "V": 0.07, "O": 0.099}, "rms_displacement_along_one_axis_at_0_K_Å": {"Nd": 0.032, "V": 0.037, "O": 0.061}, "rms_displacement_by_axis_at_298_K_Å": {"Nd": {"c": 0.061, "perpendicular to c": 0.075}, "V": {"c": 0.057, "perpendicular to c": 0.075}, "O": {"c": 0.085, "perpendicular to c": 0.106}}}, "measured": ["The measured highest Raman-active phonon that isn't an LO mode is 871 cm⁻¹, by Raman spectroscopy (quoted by Errandonea and Garg, arXiv:1805.12418, 2018).", "A measured frequency includes anharmonicity, which a harmonic one leaves out, and a mode that the measurement doesn't see can lie higher.", "Measured: highest zone-centre phonon 871 cm⁻¹ (zircon, single crystal, 298 K, A1g, highest Raman-active mode).", "Measured: highest zone-centre phonon 871.1 cm⁻¹ (Raman)."], "structure": {"origin_choice": 2, "cell": {"a": 7.362, "c": 6.437}, "sites": [["Nd", "4a", 0, 0.75, 0.125], ["V", "4b", 0, 0.25, 0.375], ["O", "16h", 0, 0.0707, 0.2062]], "relaxed_in": "r²SCAN", "starting_structure": "a measured one from the Crystallography Open Database"}, "ground_state": {"method": "r²SCAN", "program": "our DFT code", "energy_above_hull_meV_per_atom": 0, "magnetic_order_without_4f_moments": "none"}, "notes_on_the_results": {"notes": ["For the interpolation, each force constant, apart from the dipoles' part, which is summed by Ewald's method, is shared among its pair's periodic images, with weights that fall as the seventh power of their distance, and the shares are then adjusted to meet Born and Huang's conditions of rotational invariance and zero stress. That leaves the modes at the superlattice's own wavevectors as they were calculated.", "The zone's boundary is listed only where a wave doubles the cell. The softest mode there has 61% of its kinetic energy on Nd, 21% on O and 18% on V, and moves the atoms mostly perpendicular to c.", "The dispersion's lines are in the reciprocal axes of the conventional cell, and run from Γ up to the wave that doubles the primitive cell. A point with * is interpolated, which is least sure for the lowest branches, and can make a real mode imaginary, or an imaginary one real. At ζ = 0 the longitudinal modes have their shift for that direction.", "The remaining notes are on the crystal's structure and ground state.", "An estimate puts this formula's other structure higher. It rests on a stored DFT result in our DFT code's r²SCAN+rVV10, shifted by a fit to the scale of our DFT code's r²SCAN. Only the shift depends on a structure that a learned potential relaxed."]}, "run_times": {"this_property": ["Our DFT code, r²SCAN single point, 9 runs (12 atoms, 128 k-points): 18 to 50 s each on 4 vCPUs (AMD EPYC), summing to 5.5 min.", "Our DFT code, r²SCAN single point, 19 runs (24 atoms, 64 k-points): 17 to 41 s each on 16 vCPUs, summing to 9.0 min.", "Our DFT code, r²SCAN DFPT permittivity and Born charges with their ground state (12 atoms, 45 k-points): 99 s on 4 vCPUs (Intel Xeon Platinum 8375C).", "phonopy, phonon spectrum and thermal properties from given force constants (12 atoms): 11 s on 4 vCPUs (Intel Xeon).", "phonopy, phonon spectrum and thermal properties from given force constants (12 atoms): 30 s on 1 vCPU (Intel Xeon).", "phonopy, phonon density of states from given force constants (12 atoms): 12 s on 1 vCPU (Intel Xeon).", "phonopy, phonon dispersion from given force constants (12 atoms): 1 s on 1 vCPU (Intel Xeon).", "Together these used 2.9 vCPU-hours."]}}